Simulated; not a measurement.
{"formula": "Na2CoTeO6", "space_group": "Cc", "property": "band gap", "method": {"name": "HSE06, without phonons or spin–orbit coupling, but for the values that name the coupling", "program": "dft", "known_error": "In our tests on 44 magnetic insulators of 3d metals, HSE06 missed the measured gap, mostly an edge of absorption, by 0.7 eV on average, and was usually too wide."}, "notes": ["Whether the gap is direct is judged in the zone of the magnetic cell, which is twice as large as the crystal's primitive cell and folds its bands.", "Excitations within a partly filled d shell can absorb light far below this gap.", "That is with the moments along c, and is only an estimate, since a magnet's band edges may be other states in the two methods.", "The remaining notes are on the crystal's structure and ground state.", "The crystal's structure is within 0.1 Å of space group P-31c.", "r²SCAN+U can choose the wrong magnetic order, or give one to a crystal that really has none.", "With a U, an order of the d orbitals can distort a crystal far more than it really does."], "caution": "The crystal's structure or ground state is in some doubt; see the notes after the results.", "values": {"band_gap_eV": 3.22, "gap_type": "direct", "least_direct_gap_eV": 3.22, "band_gap_with_spin_orbit_eV": 3.21, "sizes_of_the_largest_moments_within_atomic_spheres_μB": {"Co": 0.96}}, "structure": {"cell": {"a": 5.058, "b": 8.804, "c": 10.471, "beta": 90.42}, "sites": [["Na", "4a", 0, 0.1637, 0], ["Na", "4a", 0.0009, 0.1682, 0.4321], ["Co", "4a", 0.4949, 0.3305, 0.2161], ["Te", "4a", 0.4996, 0.0006, 0.716], ["O", "4a", 0.1168, 0.3321, 0.613], ["O", "4a", 0.1857, 0.0301, 0.613], ["O", "4a", 0.2, 0.3551, 0.1134], ["O", "4a", 0.3017, 0.142, 0.819], ["O", "4a", 0.314, 0.474, 0.3191], ["O", "4a", 0.3856, 0.1724, 0.3186]], "relaxed_in": "r²SCAN+U (U = 2.3 eV on Co)", "starting_structure": "a guess, made by putting other elements into another crystal's structure, and relaxing or resizing it with learned potentials"}, "ground_state": {"method": "r²SCAN+U", "program": "dft", "energy_above_hull_meV_per_atom": 0, "band_gap_eV": 1.96, "band_gap_with_spin_orbit_eV": 1.95, "magnetic_order": "antiferromagnetic", "kind_of_order_is_decided_in_this_method": false}, "notes_on_the_results": {"notes": ["The gap with spin–orbit coupling is HSE06's, less the 0.01 eV that the coupling takes from the gap in r²SCAN+U on this structure.", "The remaining notes are on the crystal's structure and ground state.", "The crystal's relaxation began in space group P-31c with 20 atoms in the primitive cell, and didn't keep that symmetry.", "The magnetic order is undecided, since the lowest states are too close to rank with confidence."]}, "run_times": {"this_property": ["HSE06 single point with band energies (40 atoms, 16 k-points, bands at 4 k-points, spin-polarised): 3.8 min on 32 vCPUs (Intel Xeon)."]}}